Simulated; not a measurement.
{"fragment": "SiH3", "formula": "SiH3", "covered_by": "Rh*, 32 in the cell, or 20.2 a nm²", "face": "MnP-type RhSi(011)", "about": "Part of a network of reactions for the thermal atomic layer deposition of RhSi on itself. The slab was cut from the crystal at rev-vdW-DF2's lattice (a = 5.570, b = 3.107, c = 6.393 Å), and is 7.0 Å thick, with its lowest 50% of atoms held and Si outermost. In rev-vdW-DF2 it had the lowest surface energy of 38 endings of 9 low-index faces that aren't polar, each in its smallest cell, at chemical potentials midway between those of the film's equilibria with its two neighbouring solids. In rev-vdW-DF2's tests of this slab with Cl, CO and an adatom, a finer k-mesh than the energies' moved an energy of adsorption by up to 0.02 eV (1.2%), and more held layers by 0.05 eV (3.8%), where the percentages are of those energies' mean size. The film is taken to be this form of the crystal, though it may grow in another, or be amorphous.", "method": "Plane-wave PAW DFT in our DFT code. rev-vdW-DF2 made the structures and vibrations, from starts that learned potentials proposed, and r²SCAN+rVV10, optB88-vdW and RPBE are single points on those structures. optB88-vdW is close kin to rev-vdW-DF2, so their agreement shows little. RPBE has no dispersion, so it binds large fragments too weakly, to the slab and to each other. A star marks what is adsorbed. Energies are electronic, with no zero-point energy unless they say so. PET-MAD ran with D3 dispersion. The slab is Rh48Si48, with its lowest 48 atoms held, in a cell of 1.58 nm² by 25 Å, with a dipole correction. Its k-mesh is 2×2 shifted for structures and 2×2 shifted for energies, which are extrapolated from a Gaussian smearing of 0.2 eV. Each energy had a search for lower electronic states. rev-vdW-DF2's also tested for a magnet, and the other methods have spin only where it found one. In a bond or a structure the slab's atoms are marked (s) and the layer's (l), and z is from the slab's highest atom under the layer alone. Atoms count as bonded within 1.22 times the sum of their covalent radii plus 0.1 Å, and hollows of different stacking aren't told apart. Wavenumbers are with the slab held still, so by the reduced mass the stretch of a bond to one of its atoms is too low, by up to about half where that atom is much the lighter. The layer is held still too, so the stretch of a heavy atom's bond to one of its light atoms can be several times too low. The layer serves as the surface. Its atoms stay near their places in the lowest arrangement found in which all touch the slab, and none of the slab's moves by over about 1.8 Å. Each energy is taken against that layer alone. Whatever the equation names is added to the whole layer. Whether such a layer would form, or last at a process's temperature, isn't tested here.", "the_layer_alone_in_rev-vdW-DF2": {"copies_by_their_bonds": {"Rh to 4 Rh and 2 Si": 8, "Rh to 1 Rh and 2 Si": 8, "Rh to 1 Si": 8, "Rh to 1 Rh and 1 Si": 8}, "contacts_of_bonding_length_between_copies": {"Rh–Rh": 96}, "it_rebuilds_the_face": "It moves atoms of the slab by up to about 0.8 Å."}, "known_errors": ["Against 9 binding energies of H, O and small molecules on Ru, Rh and Ir, derived from measurements, the mean absolute error was 0.33 eV (29% of the mean size) in rev-vdW-DF2, 0.49 (43%) in r²SCAN+rVV10, 0.33 (29%) in optB88-vdW and 0.29 (25%) in RPBE. In rev-vdW-DF2, all of them were too strong. RPBE's error is mostly that of NH₃ and two alkanes, which it binds too weakly or not at all. In rev-vdW-DF2, 7 differences between them of over 0.2 eV (0.61 on average) were 25% off, and 100% had the right sign. So rev-vdW-DF2 missed our pass mark (0.2 eV and 25%, with differences under 50% off and 85% right in sign). Trends between faces are barely tested. No measured case had a halogen, a precursor or a large ligand, or was on Mo or a compound.", "That check is of clean faces. Among spectators only two values were checked, water's binding among O on Ru and CO's barrier to burning among O on Rh (with 0.44 of a layer, against the measured 0.5), and the mean absolute error was 0.18 eV (20% of the mean size) in rev-vdW-DF2, 0.33 (37%) in r²SCAN+rVV10, 0.18 (21%) in optB88-vdW and 0.27 (30%) in RPBE. These are too few for a pass.", "A lower arrangement may exist. A fragment that is no step's reactant has seldom had such a start.", "Of 161 random states and tops on covered faces, a search twice as long from another seed found one lower by over 0.1 eV for 29 (18%), by 1.12 eV at most, and only a higher one for 25. It found one for 1 of the 2 that had none.", "In 14 random cases with no spin in the narrower cells, VASP's r²SCAN+rVV10 gave the saddles' heights over their two ends within 0.008 eV of this program's on average (1.0% of their mean size), and 0.04 eV at worst."], "search": "The learned potential PET-MAD relaxed 32 starts, and then 16 changes to the lowest. Another learned potential relaxed the lowest again, with more starts. DFT relaxed 1 of the proposed structures.", "reaction": "SiH4(g) → SiH3* + 0.5 H2(g)", "its_energy_eV": {"covered": {"rev-vdW-DF2": -2.59, "r²SCAN+rVV10": -2.96, "optB88-vdW": -2.41, "RPBE": -2.02, "range": "0.94 eV, 38% of their mean size (0.55 eV without RPBE)", "signs": "agree"}}, "in_rev-vdW-DF2": {"bonded": "Si to 3 Rh; H to 1 Rh (×2)", "bonds_to_the_slab_Å": {"Si1–Rh(l)": [2.31, 2.36, 2.38], "H2–Rh(l)": [1.66], "H3–Rh(l)": [1.66]}, "own_bonds_Å": {"Si1–H2": 1.83, "Si1–H3": 1.78, "Si1–H4": 1.5}, "bader_charge_e": 0.52, "bader_charges_e": {"Si1": 1.75, "H2": -0.29, "H3": -0.32, "H4": -0.62}, "work_function_eV": {"the_layer_alone": 5.11, "with_it": 5.06}, "wavenumbers_cm-1": "137 240 309 338 383 503 614 699 876 1661 1691 2116", "structure_Å": "Si1 0.00 0.00 3.61; H2 -0.30 -1.76 3.98; H3 1.70 -0.02 4.13; H4 -0.49 0.58 4.90; Rh(l) -0.52 0.50 1.42; Rh(l) -1.16 -1.80 2.57; Rh(l) 2.08 0.42 2.57"}, "notes": ["So that value says nothing of the layer's effect, and isn't given."], "run_times": ["a search for a fragment's layers with the learned potential PET-MAD (132 atoms): 3,037 s on 16 vCPUs (AMD EPYC).", "anneals by molecular dynamics, and relaxations with a learned potential, and not DFT (128 atoms): 124 s on one shared H100.", "relaxations with a learned potential, and not DFT, 2 runs (128 to 132 atoms): 2 to 12 s each on one shared H100.", "rev-vdW-DF2 relaxation of a slab in our DFT code, 6 runs (128 to 132 atoms): 171 to 700 s each on 16 vCPUs (AMD EPYC, Intel Xeon).", "rev-vdW-DF2 single point on a slab in our DFT code, with a search for lower electronic states, 4 runs (128 to 132 atoms): 186 to 1,548 s each on 16 vCPUs (AMD EPYC, Intel Xeon).", "a search for a fragment's poses with the learned potential PET-MAD (132 atoms): 415 s on 16 vCPUs (AMD EPYC).", "r²SCAN+rVV10 single point on a slab in our DFT code, with a search for lower electronic states, 2 runs (128 to 132 atoms): 221 to 607 s each on 16 vCPUs (AMD EPYC, Intel Xeon).", "optB88-vdW single point on a slab in our DFT code, with a search for lower electronic states, 2 runs (128 to 132 atoms): 86 to 132 s each on 16 vCPUs (Intel Xeon).", "RPBE single point on a slab in our DFT code, with a search for lower electronic states, 2 runs (128 to 132 atoms): 62 to 82 s each on 16 vCPUs (Intel Xeon).", "rev-vdW-DF2 force constants of an adsorbate by finite differences in our DFT code (132 atoms): 1,805 s on 16 vCPUs (Intel Xeon)."]}